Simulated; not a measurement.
{"formula": "Ba6P3S", "space_group": "P2_1/c", "property": "magnetic ground state among collinear orders", "method": {"name": "r²SCAN+rVV10", "program": "dft", "known_error": "On metals with no moment on V to Ni or in an f shell in our tests, it told rightly whether a magnet has a net moment or is an antiferromagnet in 4 of 7, gave moments to 7 of 18 that have no magnetic order, and made weak magnets' moments several times too large. Its competing phases and elements may have used any of our builds. Put on one zero, their energies agreed within 0.13 meV per atom in nine of ten, but about one magnetic run in fifty ended in another state."}, "notes": ["The moments are spins alone, and a site's is that within a sphere whose radius is about 0.4 of its atom's shortest bond.", "A label such as Ba1 counts that element's sites, in the structure's order.", "The polarisation is averaged over about 0.1 eV.", "r²SCAN+rVV10 can give a metal moments that are too large, or that the real one lacks, and can choose the wrong order."], "caution": "Some of these results are doubtful; see the notes after them.", "values": {"magnetic_order": "ferromagnetic", "kind_of_order_is_decided_in_this_method": false, "net_moment_μB_per_formula_unit": 0.99, "magnetisation_T": 0.031, "site_moments_μB": {"Ba1": 0.05}, "spin_polarisation_at_fermi_level_percent": 90, "list_of_orders": [{"order": "parallel spins", "energy_meV_per_magnetic_atom": 0}, {"order": "no moments", "energy_meV_per_magnetic_atom": 32}]}, "structure": {"cell": {"a": 7.668, "b": 8.525, "c": 13.674, "beta": 122.91}, "sites": [["Ba", "4e", 0.0908, 0.0632, 0.2499], ["Ba", "4e", 0.264, 0.6895, 0.0828], ["Ba", "4e", 0.4011, 0.1852, 0.0803], ["P", "2a", 0, 0, 0], ["P", "4e", 0.3022, 0.0994, 0.7521], ["S", "2d", 0.5, 0, 0.5]], "relaxed_in": "r²SCAN+rVV10", "starting_structure": "a calculated one from the Alexandria database"}, "ground_state": {"method": "r²SCAN+rVV10", "program": "dft", "energy_above_hull_meV_per_atom": 108}, "notes_on_the_results": {"notes": ["By their coarse meshes of k-points, the list's energies can be several meV off.", "The magnetic order is undecided, since a rougher run with opposed spins, which are slight within the atomic spheres, ended near or below parallel spins and wasn't followed up. The values are for the lowest of the other states.", "No state is clearly lower than this one, of those found from seven collinear starts. The list's distances and energies, per magnetic atom, are from rougher runs with fewer k-points, on the structure relaxed from parallel spins. With the two compared states relaxed and with the full k-points, the best other state lies 23 meV per magnetic atom higher. Most of the moment lies outside the spheres of the atoms that count as magnetic, so these energies aren't couplings between those atoms' spins. One rougher run, whose opposed spins are slight within the atomic spheres, ended 0.5 meV per magnetic atom below parallel spins, and isn't counted among the other states. So parallel spins may lead by less or not at all. The atoms that count as magnetic here are 1/3 of the Ba.", "It isn't a half-metal: the minority spin has a gap of 1.13 eV, but the Fermi level lies 0.15 eV above it."]}}